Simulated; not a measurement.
{"step": "NH3* + I* → NH2* + HI*", "face": "NiSi(111)", "about": "Part of a network of reactions for the thermal atomic layer deposition of NiSi on itself. The slab was cut from the crystal at rev-vdW-DF2's lattice (a = 5.156, b = 3.364, c = 5.600 Å), and is 8.2 Å thick, with its lowest 57% of atoms held and Ni and Si outermost. In rev-vdW-DF2 it had the lowest surface energy, by only 1 to 3%, of 39 endings of 9 low-index faces that aren't polar, each in its smallest cell, at chemical potentials midway between those of the film's equilibria with its two neighbouring solids. In rev-vdW-DF2's tests of this slab with Cl, CO and an adatom, a finer k-mesh than the energies' moved an energy of adsorption by up to 0.01 eV (0.8%), a wider cell (where the site was the same) by 0.009 eV (0.7%), and more held layers by 0.03 eV (2.3%), where the percentages are of those energies' mean size.", "method": "Plane-wave PAW DFT in our DFT code. rev-vdW-DF2 made the structures and vibrations, from starts that learned potentials proposed, and r²SCAN+rVV10, optB88-vdW and RPBE are single points on those structures. optB88-vdW is close kin to rev-vdW-DF2, so their agreement shows little, and RPBE has no dispersion, so it binds large fragments too weakly. A star marks what is adsorbed. Each fragment is alone in its cell on a clean face, where a film that grows is crowded and rough. Energies are electronic, with no zero-point energy unless they say so. The slab is Ni42Si48, with its lowest 51 atoms held, in a cell of 1.16 nm² by 25 Å, with a dipole correction. Its k-mesh is 2×2 shifted for structures and 3×3 shifted for energies, which are extrapolated from a Gaussian smearing of 0.2 eV. Each energy had a search for lower electronic states. rev-vdW-DF2's also tested for a magnet, and the other methods have spin only where it found one. Wavenumbers are with the slab held still, so by the reduced mass the stretch of a bond to one of its atoms is too low, by up to about half where that atom is much the lighter. Reactants and products are each at their lowest found, and apart, from runs that aren't among those timed here. Atoms count as bonded within 1.22 times the sum of their covalent radii plus 0.1 Å, and hollows of different stacking aren't told apart.", "search": "The learned potential PET-MAD began 18 scans and 40 guesses with the bonds half made, and refined the lowest, which it also tried at 24 other places. Another learned potential climbed from 32 copies of the lowest tops. DFT tried 3 of the lowest paths, and a lower one may exist. Moves between sites and conformers are taken to be faster than the step. One calculator jumped between all these structures, which is the likely cause of any warning on its trajectory's energy.", "known_errors": ["Against 15 barriers of small molecules on Ru, Rh, Ir and NiAl, derived from measurements (three are those of functionals that match molecular beams, one of them RPBE), the mean absolute error was 0.41 eV (46% of the mean size) in rev-vdW-DF2, 0.50 (55%) in r²SCAN+rVV10, 0.35 (39%) in optB88-vdW and 0.16 (18%) in RPBE. On average rev-vdW-DF2 put the 7 from the gas 0.56 eV (77%) too low, the 5 splittings on the surface 0.29 eV (31%) too low and the 3 recombinations 0.28 eV (22%) too high. In rev-vdW-DF2, 29 differences between them of over 0.2 eV (0.87 on average) were 58% off, and 86% had the right sign. So rev-vdW-DF2 missed our pass mark (0.2 eV and 25%, with differences under 50% off and 85% right in sign). RPBE met it. Trends between faces are barely tested. No measured case had a halogen, a precursor or a large ligand, or was on Mo or a silicide.", "A random 162 steps were searched again on PET-MAD alone, about three times as hard and from another seed. In rev-vdW-DF2 its top was over 0.1 eV lower (about 14% of a typical barrier) in 24, and that much higher in 11. Only 10 of the lower ones were converged saddles that lead to the products, and those were at most 0.5 eV lower.", "As a test of the program alone, VASP made r²SCAN+rVV10 single points on the same structures for 1099 steps of smaller fragments without spin. Its barriers differed from our DFT code's by a mean 0.004 eV (0.6% of their mean size), and by at most 0.03."], "outcome": "The top is a saddle that was converged on DFT's forces, with a negative curvature along its mode. DFT relaxations from its two sides gave the structures before and after it. Those could stop at 0.05 eV/Å, so either may be a shelf and no true minimum.", "top_above_the_reactants_eV": {"rev-vdW-DF2": 1.51, "r²SCAN+rVV10": 1.71, "optB88-vdW": 1.43, "RPBE": 1.45, "range": "0.28 eV, 18% of their mean size (0.28 eV without RPBE)"}, "reaction_energy_eV": {"rev-vdW-DF2": 1.41, "r²SCAN+rVV10": 1.59, "optB88-vdW": 1.35, "RPBE": 1.4, "range": "0.24 eV, 17% of their mean size (0.24 eV without RPBE)", "signs": "agree"}, "rates": {"about": "By transition-state theory, at kT/h over the highest in free energy of the top and the two sides, with no tunnelling, diffusion or count of equivalent paths. Where two fragments meet, a constant is per site, and is to be multiplied by both coverages. The adsorbate's atoms vibrate harmonically on a rigid slab, with imaginary modes and those under 50 cm⁻¹ raised to that, which understates the entropy of what is loosely bound.", "°C": [200, 300, 400], "forward": {"rev-vdW-DF2_zero_point_change_to_the_top_eV": -0.23, "rev-vdW-DF2_prefactor_over_the_top_at_300_°C_per_s": "5.2e+13", "log10_rate_constant_per_s": {"rev-vdW-DF2": [-0.1, 2.4, 4.2], "r²SCAN+rVV10": [-2.2, 0.7, 2.7], "optB88-vdW": [0.8, 3.2, 4.9], "RPBE": [0.6, 3.0, 4.7], "range": [3.0, 2.5, 2.2], "range_without_RPBE": [3.0, 2.5, 2.2]}}, "backward": {"rev-vdW-DF2_zero_point_change_to_the_top_eV": -0.02, "rev-vdW-DF2_prefactor_over_the_top_at_300_°C_per_s": "6.6e+12", "log10_rate_constant_per_s": {"rev-vdW-DF2": [11.9, 12.1, 12.2], "r²SCAN+rVV10": [11.7, 12.0, 12.1], "optB88-vdW": [12.2, 12.3, 12.4], "RPBE": [12.5, 12.6, 12.6], "range": [0.8, 0.6, 0.5], "range_without_RPBE": [0.5, 0.3, 0.3]}}}, "in_rev-vdW-DF2": {"apart": {"NH3*": "N to 1 Si", "I*": "I to 1 Si", "HI*": "no bond to the slab", "NH2*": "N to 1 Si"}, "along_the_path": {"before": {"eV_against_the_top_on_the_structures_mesh": -1.09, "parting_N1–H3_Å": 1.04, "forming_H3–I5_Å": 2.61, "bonded": "N to 1 Si; I to 1 Si"}, "top": {"eV_against_the_top_on_the_structures_mesh": 0.0, "parting_N1–H3_Å": 2.88, "forming_H3–I5_Å": 1.64, "bonded": "N to 1 Si"}, "after": {"eV_against_the_top_on_the_structures_mesh": -0.02, "parting_N1–H3_Å": 3.18, "forming_H3–I5_Å": 1.67, "bonded": "N to 1 Si"}}, "at_the_top": {"bonds_to_the_slab_Å": {"N1–Si(s)": [1.72]}, "own_bonds_Å": {"N1–H2": 1.02, "N1–H4": 1.02, "H3–I5": 1.64}, "bader_charge_e": -0.76, "bader_charges_e": {"N1": -1.51, "H2": 0.39, "H3": -0.04, "H4": 0.38, "I5": 0.02}, "work_function_eV": {"clean": 4.92, "with_it": 4.66}, "largest_move_of_a_slab_atom_Å": 0.11, "wavenumbers_cm-1": "170i 11 18 33 108 142 155 209 212 652 727 1497 2068 3448 3553", "structure_Å": "N1 0.00 0.00 1.73; H2 -0.01 -0.79 2.37; H3 2.84 0.30 2.15; H4 -0.36 0.85 2.15; I5 3.83 -0.51 3.18; Si(s) 0.43 -0.11 0.07"}}, "run_times": ["a search for a fragment's poses with the learned potential PET-MAD (94 atoms): 98 s on 16 vCPUs (AMD EPYC).", "a search for a step's saddles with the learned potential PET-MAD (95 atoms): 2,716 s on 16 vCPUs (Intel Xeon).", "rev-vdW-DF2 search for a saddle and its ends in our DFT code, with the learned potential PET-MAD choosing the steps, 2 runs (95 atoms): 680 to 1,110 s each on 16 vCPUs (Intel Xeon).", "rev-vdW-DF2 relaxation of a slab in our DFT code (90 atoms): 40 s on 16 vCPUs (AMD EPYC).", "rev-vdW-DF2 single point on a slab in our DFT code, with a search for lower electronic states, 3 runs (90 to 95 atoms): 27 to 444 s each on 16 vCPUs (AMD EPYC, Intel Xeon).", "r²SCAN+rVV10 single point on a slab in our DFT code, with a search for lower electronic states, 2 runs (90 to 95 atoms): 126 to 162 s each on 16 vCPUs (AMD EPYC).", "optB88-vdW single point on a slab in our DFT code, with a search for lower electronic states, 2 runs (90 to 95 atoms): 44 to 88 s each on 16 vCPUs (AMD EPYC, Intel Xeon).", "RPBE single point on a slab in our DFT code, with a search for lower electronic states, 2 runs (90 to 95 atoms): 29 to 235 s each on 16 vCPUs (AMD EPYC, Intel Xeon).", "searches for saddles and their ends with a learned potential, and not DFT (95 atoms): 39 s on one shared H100.", "rev-vdW-DF2 force constants of an adsorbate by finite differences in our DFT code (95 atoms): 536 s on 16 vCPUs (AMD EPYC)."]}